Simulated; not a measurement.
{"material": "amorphous SiO₂/largely crystalline HfO₂ with an oxide layer of 75% Ti and 25% Te", "family": "dipole layers between amorphous silica and largely crystalline hafnia", "design": {"dopant": "Ti", "codopant": "Te", "share": 25}, "added_cations_1e14_per_cm2": {"Te": 1.81, "Ti": 5.44}, "method": "Learned potentials made this structure. NEP89 quenched the two films, and PET-MAD relaxed them, and then, with every mass set to 25 u, melted the middle of the stack at 5000 K, held it at 3200 K for 4.5 ps, cooled it to 1400 K in 9 ps and then to 100 K, and relaxed it. r²SCAN at 500 eV (PAW, Γ point, dipole correction) then relaxed it for up to 12 steps, towards 0.12 eV/Å. Atoms tagged 0 stayed where the potentials put them, and those tagged 2 moved as one body. The undoped stacks' and crystalline oxides' values were calculated beforehand in the DFT code, with the same PAW files. A threshold shift is the vacuum step of a blank, which is the same stack with a layer of HfO₂, less this stack's.", "check_against_measurements": "This method missed its check: for six elements, differences between mean shifts were 0.32 V off, where 0.25 was allowed and predicting no change gives 0.44. That supports a large change's direction, and not its size. The other quantities are unchecked. No measured shift was compared for Te. Measured with Ti alone, in other stacks: about +0.25 V for 1 nm of its oxide (Maeng et al., Applied Physics Letters 96, 082905, 2010).", "limits": "There is no silicon channel, gate metal or fixed charge, and the layer was put at the interface by hand. The potentials have no explicit long-range electrostatics. PET-MAD's energies favour large dipoles more than r²SCAN's do, so it probably exaggerates differences between layers. The slab's free faces can set its gap. The melt's height is fixed by an assumed volume for each oxide, which the added thickness mostly repeats.", "note": "This is one small glass. Its step scatters from glass to glass by 0.6 to 1.2 V, depending on the layer, so only the mean of many is a prediction. A state's shares are as the DFT code divides it among the atoms, and another division would give other shares.", "zero_of_the_shifts": "The blank only adds HfO₂ to HfO₂, which should shift nothing, yet its vacuum step lies 0.26 ± 0.05 V from that of the stack with no layer, for an unknown cause. So the zero of these shifts is unsure by about that much, and those from the blank were mostly more negative than the measured ones.", "threshold_shift_of_all_cells_V": {"mean": -0.373, "standard_error": 0.063, "cells": 126, "mean_from_the_stack_with_no_layer": -0.104}, "r2SCAN": {"vacuum_step_hafnia_less_silica_eV": -1.173, "slab_gap_eV": 3.391, "highest_filled_state_shares": {"O": 0.93, "Si": 0.01, "Hf": 0.02, "Ti": 0.03, "Te": 0.02}, "lowest_empty_state_shares": {"O": 0.2, "Si": 0.0, "Hf": 0.03, "Ti": 0.76, "Te": 0.01}, "threshold_shift_V": -0.603, "largest_force_left_eV_per_angstrom": 0.105, "dopants": {"Te": {"effective_coordination_number": 3.58, "oxygen_bond_angstrom": 1.97, "share_of_its_oxygens_on_Si": 0.12, "share_of_its_oxygens_on_Hf": 0.62}, "Ti": {"effective_coordination_number": 4.16, "oxygen_bond_angstrom": 1.856, "share_of_its_oxygens_on_Si": 0.36, "share_of_its_oxygens_on_Hf": 0.5}}, "Si_O_Si_bridges": 39, "oxygens_on_one_Si": 18, "O_O_bonds": 0}, "structure_from_the_learned_potentials": {"cell_angstrom": [10.5, 10.5, 30.0], "elements": "O O Si O Si Si Si O O O O Si O O O O O O O Si O Si O Si O Si Si O O Si O Si O O O O O Si O O Si O Si Si O O Si O O O O Si Si O O O Si O Si O O O O O O O O Si O Si Si O O O O O Hf O O Hf Hf Hf O O Hf O O O O O Hf O O Hf Hf Hf Hf O O O O O Hf O Hf O O O Hf O O O O O O O Hf Hf Hf Hf Hf O Hf Hf O O O O O O Hf O O Hf O O O Hf O O Hf O O O O O Ti Te O O O O O Ti O O O O Ti Ti Ti O O Te O O Ti O", "tags": "101011100100100101101010100100100100001110111010000001001110011101100010112121111111211222211212121111211221211222221111112121111111211112211111111111111111111111111111", "positions_angstrom": [[3.576, 1.443, 10.275], [4.858, 1.587, 7.871], [5.048, 6.939, 9.746], [4.294, 5.002, 6.949], [9.458, 3.042, 12.585], [8.946, 3.605, 16.934], [4.382, 5.314, 16.042], [9.667, 4.363, 6.354], [8.791, 8.791, 8.497], [4.188, 2.038, 16.775], [9.619, 6.216, 8.017], [8.195, 3.984, 6.974], [9.789, 6.114, 12.72], [8.882, 0.385, 5.402], [7.023, 5.058, 6.618], [9.104, 3.361, 11.039], [2.601, 3.229, 6.138], [9.804, 9.685, 12.238], [6.432, 3.542, 10.47], [2.325, 1.642, 6.238], [2.057, 0.602, 16.029], [7.65, 1.052, 6.248], [3.182, 9.642, 11.491], [9.894, 7.629, 8.753], [5.956, 4.49, 13.157], [5.708, 5.776, 7.206], [1.197, 8.036, 6.478], [9.545, 2.363, 17.808], [0.794, 8.129, 8.075], [0.125, 5.529, 6.923], [7.871, 7.694, 11.961], [8.999, 10.402, 8.503], [2.305, 1.253, 7.842], [4.522, 5.98, 10.908], [0.942, 1.291, 5.496], [7.701, 0.554, 7.8], [5.988, 5.991, 8.794], [3.509, 1.893, 8.748], [7.302, 10.204, 11.428], [7.577, 2.972, 16.295], [2.067, 2.806, 13.231], [0.524, 9.231, 5.625], [6.658, 8.69, 11.657], [3.482, 0.721, 11.742], [2.281, 7.14, 12.252], [8.339, 3.732, 8.571], [2.818, 2.865, 16.398], [3.242, 3.494, 8.758], [4.696, 9.592, 7.314], [5.389, 7.23, 6.544], [7.774, 2.646, 6.195], [4.857, 0.524, 6.613], [4.173, 8.086, 7.222], [8.115, 5.601, 10.534], [3.883, 7.493, 8.716], [3.593, 0.827, 5.629], [7.931, 4.039, 10.128], [3.165, 4.439, 16.696], [8.959, 6.632, 11.444], [1.544, 5.079, 7.583], [6.196, 0.616, 5.715], [9.057, 1.435, 12.591], [0.523, 3.264, 12.94], [9.992, 7.359, 10.355], [0.556, 6.672, 5.857], [9.296, 0.508, 9.97], [1.712, 2.512, 17.6], [10.387, 0.167, 5.982], [2.803, 8.039, 6.361], [2.924, 4.26, 7.353], [8.834, 0.228, 11.491], [10.269, 0.291, 7.593], [5.038, 2.676, 21.271], [8.491, 0.875, 21.754], [6.068, 4.443, 22.774], [7.985, 10.007, 14.365], [1.793, 6.189, 23.751], [5.03, 6.064, 21.158], [10.015, 9.393, 20.109], [1.528, 5.989, 19.947], [5.698, 6.272, 18.925], [5.686, 9.592, 19.055], [9.892, 4.309, 15.846], [8.424, 7.899, 21.777], [9.478, 0.941, 23.529], [5.662, 4.236, 18.723], [0.328, 1.202, 19.635], [6.066, 0.942, 22.781], [8.264, 2.69, 23.875], [3.123, 7.941, 23.712], [6.956, 6.195, 22.156], [2.207, 1.294, 12.592], [0.416, 4.072, 20.009], [1.793, 9.686, 23.754], [3.853, 7.91, 21.603], [6.957, 2.692, 22.156], [1.865, 2.67, 19.677], [8.262, 6.185, 23.871], [8.458, 4.738, 17.982], [10.151, 9.124, 15.69], [7.951, 2.729, 20.176], [9.569, 7.676, 17.679], [9.48, 4.441, 23.516], [2.591, 8.391, 15.943], [4.896, 4.202, 11.613], [3.119, 0.939, 23.702], [0.042, 2.683, 22.812], [0.766, 6.592, 15.2], [6.956, 9.693, 22.159], [8.419, 4.536, 21.84], [2.583, 6.11, 21.864], [8.262, 9.687, 23.882], [0.041, 6.188, 22.815], [0.04, 9.687, 22.824], [6.066, 7.943, 22.783], [0.753, 4.436, 24.589], [4.035, 4.387, 21.844], [4.001, 0.99, 21.858], [0.259, 0.815, 17.008], [8.968, 4.54, 19.867], [5.915, 2.73, 17.541], [10.12, 1.194, 15.161], [9.478, 7.941, 23.524], [8.735, 7.937, 19.676], [3.121, 4.443, 23.701], [2.149, 7.94, 20.296], [4.168, 9.919, 17.878], [2.595, 9.756, 21.887], [6.554, 1.868, 14.095], [7.45, 6.154, 20.099], [2.369, 7.251, 14.272], [5.045, 9.827, 21.084], [0.753, 0.941, 24.598], [8.7, 0.887, 19.559], [5.549, 4.193, 15.775], [3.842, 6.046, 14.702], [10.042, 6.406, 20.002], [1.792, 2.688, 23.749], [0.752, 7.935, 24.596], [6.947, 8.029, 18.37], [1.44, 9.848, 19.989], [7.486, 9.717, 20.164], [2.912, 0.933, 20.003], [2.539, 2.693, 21.849], [3.145, 3.671, 12.402], [1.226, 9.512, 17.969], [0.996, 7.885, 16.998], [8.402, 8.627, 16.444], [5.861, 8.212, 10.331], [2.958, 4.439, 19.921], [8.531, 6.832, 15.279], [4.678, 7.872, 19.627], [5.748, 8.887, 12.954], [5.978, 0.062, 13.763], [8.582, 3.898, 13.668], [6.497, 1.034, 18.544], [1.322, 9.112, 13.594], [2.355, 2.876, 14.827], [6.822, 3.522, 14.442], [9.751, 10.254, 14.141], [3.467, 10.079, 16.267], [8.979, 10.312, 17.72], [4.858, 0.95, 12.501], [1.465, 8.767, 11.727], [1.586, 6.616, 18.032], [4.939, 6.391, 17.102], [9.682, 5.7, 14.601], [4.891, 10.221, 15.106]]}, "structure_after_r2SCAN": {"cell_angstrom": [10.5, 10.5, 30.0], "elements": "O O Si O Si Si Si O O O O Si O O O O O O O Si O Si O Si O Si Si O O Si O Si O O O O O Si O O Si O Si Si O O Si O O O O Si Si O O O Si O Si O O O O O O O O Si O Si Si O O O O O Hf O O Hf Hf Hf O O Hf O O O O O Hf O O Hf Hf Hf Hf O O O O O Hf O Hf O O O Hf O O O O O O O Hf Hf Hf Hf Hf O Hf Hf O O O O O O Hf O O Hf O O O Hf O O Hf O O O O O Ti Te O O O O O Ti O O O O Ti Ti Ti O O Te O O Ti O", "tags": "101011100100100101101010100100100100001110111010000001001110011101100010112121111111211222211212121111211221211222221111112121111111211112211111111111111111111111111111", "positions_angstrom": [[3.606, 1.448, 10.261], [4.858, 1.587, 7.871], [5.03, 6.91, 9.742], [4.294, 5.002, 6.949], [9.444, 2.958, 12.527], [8.848, 3.431, 16.828], [4.313, 5.15, 15.877], [9.667, 4.363, 6.354], [8.791, 8.791, 8.497], [4.08, 1.912, 16.733], [9.619, 6.216, 8.017], [8.195, 3.984, 6.974], [9.795, 5.993, 12.667], [8.882, 0.385, 5.402], [7.023, 5.058, 6.618], [9.068, 3.269, 10.995], [2.601, 3.229, 6.138], [9.814, 9.605, 12.346], [6.396, 3.481, 10.432], [2.325, 1.642, 6.238], [1.954, 0.363, 15.973], [7.65, 1.052, 6.248], [3.194, 9.554, 11.232], [9.894, 7.629, 8.753], [5.95, 4.494, 13.076], [5.708, 5.776, 7.206], [1.197, 8.036, 6.478], [9.396, 2.23, 17.796], [0.794, 8.129, 8.075], [0.125, 5.529, 6.923], [7.863, 7.611, 12.001], [8.999, 10.402, 8.503], [2.305, 1.253, 7.842], [4.484, 5.929, 10.879], [0.942, 1.291, 5.496], [7.701, 0.554, 7.8], [5.988, 5.991, 8.794], [3.509, 1.893, 8.748], [7.328, 10.106, 11.42], [7.509, 2.789, 16.152], [2.038, 2.653, 13.139], [0.524, 9.231, 5.625], [6.658, 8.611, 11.665], [3.441, 0.608, 11.642], [2.185, 6.965, 12.034], [8.339, 3.732, 8.571], [2.739, 2.742, 16.3], [3.242, 3.494, 8.758], [4.696, 9.592, 7.314], [5.389, 7.23, 6.544], [7.774, 2.646, 6.195], [4.857, 0.524, 6.613], [4.173, 8.086, 7.222], [8.082, 5.54, 10.542], [3.883, 7.493, 8.716], [3.593, 0.827, 5.629], [7.896, 3.988, 10.114], [3.058, 4.325, 16.528], [8.945, 6.567, 11.431], [1.544, 5.079, 7.583], [6.196, 0.616, 5.715], [9.035, 1.357, 12.586], [0.509, 3.17, 12.869], [9.953, 7.333, 10.351], [0.556, 6.672, 5.857], [9.338, 0.423, 9.999], [1.618, 2.371, 17.479], [10.387, 0.167, 5.982], [2.803, 8.039, 6.361], [2.924, 4.26, 7.353], [8.863, 0.115, 11.508], [10.269, 0.291, 7.593], [4.943, 2.404, 21.13], [8.407, 0.621, 21.598], [5.978, 4.175, 22.625], [7.773, 10.061, 14.376], [1.703, 5.921, 23.602], [4.935, 5.802, 21.04], [9.982, 9.079, 19.994], [1.448, 5.724, 19.81], [5.674, 6.012, 18.741], [5.608, 9.331, 18.898], [9.859, 4.138, 15.805], [8.332, 7.641, 21.634], [9.388, 0.672, 23.38], [5.558, 3.99, 18.588], [0.256, 0.896, 19.346], [5.976, 0.674, 22.633], [8.174, 2.422, 23.727], [3.032, 7.673, 23.564], [6.866, 5.927, 22.007], [2.132, 1.162, 12.45], [0.327, 3.793, 19.933], [1.703, 9.418, 23.606], [3.79, 7.63, 21.466], [6.866, 2.423, 22.008], [1.783, 2.427, 19.569], [8.172, 5.917, 23.722], [8.295, 4.574, 17.851], [10.007, 8.931, 15.459], [7.799, 2.49, 20.057], [9.521, 7.455, 17.522], [9.39, 4.173, 23.367], [2.554, 8.1, 15.818], [4.863, 4.15, 11.564], [3.028, 0.67, 23.553], [-0.049, 2.414, 22.664], [0.705, 6.431, 15.091], [6.866, 9.424, 22.01], [8.338, 4.279, 21.685], [2.487, 5.842, 21.721], [8.171, 9.418, 23.733], [-0.05, 5.92, 22.666], [-0.05, 9.418, 22.675], [5.975, 7.674, 22.634], [0.663, 4.168, 24.44], [3.952, 4.122, 21.704], [3.905, 0.719, 21.713], [0.242, 0.644, 17.034], [8.886, 4.258, 19.712], [5.842, 2.511, 17.399], [9.996, 1.136, 15.24], [9.388, 7.673, 23.376], [8.682, 7.672, 19.544], [3.03, 4.174, 23.552], [2.139, 7.66, 20.112], [4.061, 9.704, 17.78], [2.511, 9.472, 21.748], [6.467, 1.831, 13.894], [7.375, 5.899, 19.969], [2.296, 7.038, 14.083], [4.958, 9.569, 20.923], [0.662, 0.673, 24.449], [8.535, 0.663, 19.387], [5.444, 3.982, 15.65], [3.811, 5.876, 14.522], [9.968, 6.128, 19.846], [1.702, 2.42, 23.6], [0.662, 7.667, 24.447], [6.929, 7.797, 18.184], [1.382, 9.556, 19.833], [7.402, 9.459, 20.019], [2.805, 0.676, 19.877], [2.448, 2.433, 21.705], [3.141, 3.541, 12.371], [1.166, 9.232, 17.826], [0.938, 7.601, 16.835], [8.332, 8.408, 16.347], [5.868, 8.157, 10.335], [2.876, 4.176, 19.762], [8.424, 6.572, 15.198], [4.678, 7.596, 19.477], [5.717, 8.801, 12.942], [5.874, -0.015, 13.739], [8.57, 3.807, 13.608], [6.477, 0.786, 18.384], [1.686, 8.985, 13.486], [2.296, 2.645, 14.735], [6.762, 3.448, 14.327], [9.514, 10.284, 14.183], [3.339, 9.803, 16.161], [8.921, 10.069, 17.592], [4.769, 0.811, 12.467], [1.526, 8.686, 11.636], [1.499, 6.348, 17.894], [4.922, 6.208, 16.926], [9.611, 5.5, 14.523], [4.809, 10.149, 15.101]]}, "run_times": ["melt and quench of 2 cells with the learned potential PET-MAD, 64 runs (168 atoms): 2,744 to 5,994 s each on 4 vCPUs (AMD EPYC, Intel Xeon).", "r²SCAN relaxation, 128 runs (168 atoms): 97 to 1,153 s each on 16 vCPUs (AMD EPYC, Intel Xeon).", "HSE06 single point, 4 runs (168 atoms): 422 to 689 s each on 16 vCPUs (AMD EPYC, Intel Xeon)."]}